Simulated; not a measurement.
{"material": "amorphous Si₀.₉Y₀.₁O₁.₆₇N₀.₁₉ on 3C-SiC", "family": "amorphous insulators on silicon, germanium and other cubic channels", "design": {"channel": "3C-SiC", "host": "Si", "guest": "Y", "share": 0.1, "nitrogen": 0.1}, "what": "one periodic stack of amorphous Si₀.₉Y₀.₁O₁.₆₇N₀.₁₉ and 3C-SiC(001), with two interfaces", "formula": "Y3C60N7O68Si97", "method": "A stack is periodic, with two abrupt interfaces on 3C-SiC(001), and has no native oxide, interlayer, hydrogen or fixed charge. Both of the channel's faces end in Si. The insulator has just enough extra anions to take the electrons of the faces' cut bonds. The insulator was melted and quenched between the faces by the learned potential PET-MAD, with every mass set to 25 u, under restraints that keep the channel whole, its back bonds free of anions, the anions apart and the film unpolarised. Then r²SCAN relaxed it for up to about eight steps at one k-point, with the channel's inner planes held, and lined up the two sides by the potentials at their atoms. The insulator's edges are medians over 6 cells of the glass alone, which PET-MAD quenched and r²SCAN relaxed. They are from PBE0 with 1/ε∞ of exact exchange, in one snapshot of PET-MAD's zero-point and 300 K vibrations. The channel's edges are HSE06's at r²SCAN's lattice, with the valence edge raised as spin–orbit coupling raises r²SCAN's. The code is our DFT code, but for the channel's lattice and spin–orbit shift and the glass's ε∞, which are VASP's.", "check_against_measurements": {"summary": "This method failed its check, against internal photoemission from one group on 12 channels and photoemission from seven groups on silicon. Between channels, a change in the insulator's conduction edge over the channel's valence edge was 0.68 eV off (root mean square), where 0.5 was allowed and predicting no change gives 0.70. A change of insulator was 0.69 eV off for electrons, against 0.64, and 0.87 for holes, against 0.92. Without silica, both were about twice as far off as predicting no change. Against internal photoemission, the conduction edges of insulators other than silica lay 0.5 eV too low on silicon, on average, and 0.5 eV too high on germanium. Barriers for holes were 0.7 eV too high on average, and Al₂O₃'s and HfO₂'s on silicon 0.9 to 2.3 eV too high. Nine of the alloy channels weren't compared, SiGe among them. The channel's gap, which the barrier for electrons subtracts, is unchecked, as are the density, the permittivity and the bonds.", "properties": {}}, "caveats": ["The potential feels no long-range field, and it sets where the ions near the interface end up, and so the interface's dipole. Melting eight pairs again in r²SCAN moved their mean barriers by up to 0.7 eV, and the standard errors leave that out.", "A stack has a gap if r²SCAN gives it over 0.3 eV at its one k-point. The others are averaged in, and the mean is unsound if they are the majority.", "By our own rule, a cell is partly crystallised if its cations' strongest Bragg peak is over half a perfect crystal's. Glassy ones have 0.15 to 0.4 of it, and some lie between.", "The hybrid's gaps of these glasses can miss those of real films by about 2 eV either way. Silica's is 9.9 eV against a measured 8.9 (Afanas'ev and Stesmans, 2000)."], "against_photoemission": "This very pair wasn't compared. In the check's SiO₂ on 3C-SiC, the insulator's conduction edge over the channel's valence edge is within 0.1 eV of one group's measured value, and the barrier for holes is 1.09 eV above what follows from that group's gap of the insulator. Nitrogen moves the valence edge, and this design may miss by another amount.", "this_stack": {"electron_barrier_ev": 1.924, "hole_barrier_ev": 3.718, "r2scan_gap_at_one_k_point_ev": 2.29}, "mean_of_all_stacks": {"electron_barrier_ev": 3.096, "hole_barrier_ev": 2.561, "percent_with_a_gap": 100.0}, "partly_crystallised": false, "strongest_bragg_peak_of_the_cations": 0.232, "mean_atom_of_the_channel_faces": {"bonds_to_insulator_anions": 2.05, "bonds_to_insulator_cations": 0.0, "bonds_along_the_face": 0.0, "share_with_under_four_bonds": 0.0}, "largest_force_left_ev_angstrom": 0.049, "quench_ps": 13.8, "structure_from_learned_potential": {"lattice_angstrom": [[8.708, 4.354, 0.0], [-4.354, 8.708, 0.0], [0.0, 0.0, 30.143]], "sites_fractional": [["Si", 0.0018, 0.001, 0.4288], ["Si", 0.2945, 0.0976, 0.4316], ["Si", 0.1646, 0.3857, 0.4376], ["Si", 0.5366, 0.5215, 0.4381], ["Si", 0.3958, 0.8017, 0.4319], ["Si", 0.7052, 0.8887, 0.4442], ["Si", 0.5933, 0.1974, 0.4346], ["Si", 0.8832, 0.2863, 0.4337], ["Si", 0.8222, 0.6033, 0.4318], ["Si", 0.1051, 0.701, 0.432], ["C", 0.2436, 0.2522, 0.3989], ["C", 0.3468, 0.9509, 0.3961], ["C", 0.4551, 0.65, 0.3986], ["C", 0.5484, 0.3561, 0.4013], ["C", 0.6469, 0.0463, 0.4006], ["C", 0.7547, 0.752, 0.3992], ["C", 0.8558, 0.4452, 0.3976], ["C", 0.9467, 0.15, 0.3947], ["C", 0.0524, 0.8476, 0.3958], ["C", 0.1492, 0.5432, 0.3994], ["Si", 0.0969, 0.2008, 0.3605], ["Si", 0.1999, 0.8998, 0.3601], ["Si", 0.303, 0.5954, 0.3629], ["Si", 0.3983, 0.304, 0.3632], ["Si", 0.5017, 0.9992, 0.3623], ["Si", 0.6041, 0.7025, 0.3621], ["Si", 0.7004, 0.4005, 0.362], ["Si", 0.7944, 0.0966, 0.362], ["Si", 0.8993, 0.8009, 0.3613], ["Si", 0.0012, 0.4978, 0.3609], ["C", 0.15, 0.05, 0.325], ["C", 0.45, 0.15, 0.325], ["C", 0.35, 0.45, 0.325], ["C", 0.65, 0.55, 0.325], ["C", 0.55, 0.85, 0.325], ["C", 0.85, 0.95, 0.325], ["C", 0.75, 0.25, 0.325], ["C", 0.05, 0.35, 0.325], ["C", 0.95, 0.65, 0.325], ["C", 0.25, 0.75, 0.325], ["Si", 0.0, 0.0, 0.2889], ["Si", 0.3, 0.1, 0.2889], ["Si", 0.2, 0.4, 0.2889], ["Si", 0.5, 0.5, 0.2889], ["Si", 0.4, 0.8, 0.2889], ["Si", 0.7, 0.9, 0.2889], ["Si", 0.6, 0.2, 0.2889], ["Si", 0.9, 0.3, 0.2889], ["Si", 0.8, 0.6, 0.2889], ["Si", 0.1, 0.7, 0.2889], ["C", 0.25, 0.25, 0.2528], ["C", 0.35, 0.95, 0.2528], ["C", 0.45, 0.65, 0.2528], ["C", 0.55, 0.35, 0.2528], ["C", 0.65, 0.05, 0.2528], ["C", 0.75, 0.75, 0.2528], ["C", 0.85, 0.45, 0.2528], ["C", 0.95, 0.15, 0.2528], ["C", 0.05, 0.85, 0.2528], ["C", 0.15, 0.55, 0.2528], ["Si", 0.1, 0.2, 0.2167], ["Si", 0.2, 0.9, 0.2167], ["Si", 0.3, 0.6, 0.2167], ["Si", 0.4, 0.3, 0.2167], ["Si", 0.5, 1.0, 0.2167], ["Si", 0.6, 0.7, 0.2167], ["Si", 0.7, 0.4, 0.2167], ["Si", 0.8, 0.1, 0.2167], ["Si", 0.9, 0.8, 0.2167], ["Si", 1.0, 0.5, 0.2167], ["C", 0.15, 0.05, 0.1806], ["C", 0.45, 0.15, 0.1806], ["C", 0.35, 0.45, 0.1806], ["C", 0.65, 0.55, 0.1806], ["C", 0.55, 0.85, 0.1806], ["C", 0.85, 0.95, 0.1806], ["C", 0.75, 0.25, 0.1806], ["C", 0.05, 0.35, 0.1806], ["C", 0.95, 0.65, 0.1806], ["C", 0.25, 0.75, 0.1806], ["Si", 0.0, 0.0, 0.1444], ["Si", 0.3, 0.1, 0.1444], ["Si", 0.2, 0.4, 0.1444], ["Si", 0.5, 0.5, 0.1444], ["Si", 0.4, 0.8, 0.1444], ["Si", 0.7, 0.9, 0.1444], ["Si", 0.6, 0.2, 0.1444], ["Si", 0.9, 0.3, 0.1444], ["Si", 0.8, 0.6, 0.1444], ["Si", 0.1, 0.7, 0.1444], ["C", 0.25, 0.25, 0.1083], ["C", 0.35, 0.95, 0.1083], ["C", 0.45, 0.65, 0.1083], ["C", 0.55, 0.35, 0.1083], ["C", 0.65, 0.05, 0.1083], ["C", 0.75, 0.75, 0.1083], ["C", 0.85, 0.45, 0.1083], ["C", 0.95, 0.15, 0.1083], ["C", 0.05, 0.85, 0.1083], ["C", 0.15, 0.55, 0.1083], ["Si", 0.1022, 0.2047, 0.0712], ["Si", 0.1999, 0.9039, 0.0733], ["Si", 0.2988, 0.6002, 0.0733], ["Si", 0.3958, 0.2998, 0.0711], ["Si", 0.4992, 0.9993, 0.0724], ["Si", 0.6019, 0.6973, 0.0733], ["Si", 0.6997, 0.3997, 0.0728], ["Si", 0.7985, 0.1008, 0.0726], ["Si", 0.8961, 0.804, 0.0732], ["Si", 0.9974, 0.5042, 0.0724], ["C", 0.1507, 0.053, 0.0351], ["C", 0.4444, 0.1493, 0.0345], ["C", 0.3437, 0.4519, 0.0345], ["C", 0.6492, 0.5471, 0.0368], ["C", 0.5533, 0.8462, 0.0387], ["C", 0.8461, 0.9514, 0.036], ["C", 0.7487, 0.2507, 0.0367], ["C", 0.0511, 0.3578, 0.0345], ["C", 0.9408, 0.657, 0.037], ["C", 0.2484, 0.7523, 0.0391], ["Si", 0.9939, 0.0109, 0.0018], ["Si", 0.3042, 0.0752, 0.9971], ["Si", 0.1861, 0.4387, 0.9973], ["Si", 0.4998, 0.4929, 0.0017], ["Si", 0.4042, 0.7858, 0.0053], ["Si", 0.6948, 0.8997, 0.0004], ["Si", 0.5988, 0.1983, 0.0018], ["Si", 0.8969, 0.306, 0.0018], ["Si", 0.7944, 0.6013, 0.9998], ["Si", 0.0907, 0.7206, 0.0056], ["N", 0.4704, 0.1713, 0.7927], ["Si", 0.9086, 0.0542, 0.5811], ["O", 0.7332, 0.3326, 0.7613], ["N", 0.4575, 0.644, 0.9722], ["O", 0.2437, 0.425, 0.4832], ["O", 0.2059, 0.378, 0.9478], ["O", 0.8329, 0.8272, 0.7353], ["Si", 0.9106, 0.6442, 0.6022], ["N", 0.4368, 0.157, 0.4649], ["N", 0.0407, 0.8611, 0.9732], ["O", 0.7935, 0.6795, 0.5672], ["O", 0.022, 0.9833, 0.8939], ["O", 0.4185, 0.5561, 0.8509], ["O", 0.4881, 0.0515, 0.7054], ["Si", 0.3582, 0.4734, 0.518], ["O", 0.9076, 0.4817, 0.6139], ["O", 0.5952, 0.3883, 0.8293], ["Si", 0.3532, 0.1465, 0.8361], ["Si", 0.5868, 0.5441, 0.8504], ["O", 0.8579, 0.2032, 0.6023], ["O", 0.6902, 0.5493, 0.4594], ["O", 0.0096, 0.9855, 0.6205], ["Si", 0.5784, 0.3129, 0.782], ["O", 0.4706, 0.5028, 0.6555], ["O", 0.6284, 0.5576, 0.9037], ["Si", 0.3207, 0.415, 0.739], ["O", 0.3214, 0.9492, 0.761], ["O", 0.8481, 0.4526, 0.9766], ["O", 0.2531, 0.6543, 0.6372], ["O", 0.2677, 0.782, 0.8407], ["O", 0.2941, 0.5718, 0.5555], ["O", 0.0745, 0.2906, 0.6439], ["O", 0.4415, 0.7742, 0.6853], ["O", 0.9828, 0.0961, 0.5353], ["O", 0.8668, 0.7185, 0.6488], ["Si", 0.4719, 0.0172, 0.761], ["O", 0.5604, 0.8106, 0.561], ["O", 0.2496, 0.7499, 0.4581], ["O", 0.2601, 0.1337, 0.9478], ["N", 0.322, 0.2896, 0.8695], ["Si", 0.446, 0.9192, 0.5752], ["O", 0.0484, 0.3429, 0.5576], ["O", 0.648, 0.0505, 0.9768], ["O", 0.7373, 0.813, 0.4945], ["Si", 0.4168, 0.9344, 0.6718], ["Si", 0.0867, 0.2512, 0.6951], ["O", 0.0294, 0.7497, 0.8049], ["Si", 0.3727, 0.6249, 0.6726], ["Si", 0.5816, 0.6899, 0.933], ["O", 0.2991, 0.5657, 0.7184], ["Si", 0.2976, 0.4462, 0.842], ["O", 0.2259, 0.1782, 0.5235], ["O", 0.7861, 0.949, 0.5725], ["O", 0.4045, 0.0135, 0.8643], ["O", 0.8747, 0.5667, 0.7211], ["Si", 0.968, 0.3319, 0.6038], ["N", 0.7234, 0.7457, 0.9669], ["O", 0.5948, 0.9312, 0.7808], ["Si", 0.3898, 0.1844, 0.5187], ["O", 0.0558, 0.8176, 0.6964], ["O", 0.9645, 0.6501, 0.4593], ["O", 0.0377, 0.7203, 0.8915], ["O", 0.5086, 0.7994, 0.899], ["O", 0.9401, 0.0411, 0.8157], ["O", 0.4888, 0.9725, 0.6255], ["O", 0.281, 0.4057, 0.7899], ["O", 0.0594, 0.6954, 0.5833], ["O", 0.6733, 0.6536, 0.8236], ["O", 0.1477, 0.0437, 0.4553], ["O", 0.2512, 0.8551, 0.9181], ["Si", 0.9012, 0.7242, 0.7011], ["O", 0.0636, 0.0832, 0.7028], ["O", 0.298, 0.8395, 0.5752], ["O", 0.7385, 0.2449, 0.4609], ["O", 0.0647, 0.2288, 0.8866], ["O", 0.7417, 0.36, 0.6779], ["Si", 0.7208, 0.8147, 0.5461], ["O", 0.5478, 0.345, 0.9769], ["Si", 0.1218, 0.6912, 0.8452], ["Y", 0.7746, 0.8357, 0.8025], ["O", 0.4654, 0.5476, 0.4865], ["O", 0.2426, 0.2945, 0.7109], ["O", 0.4306, 0.3358, 0.5401], ["O", 0.2547, 0.9617, 0.6626], ["O", 0.451, 0.0633, 0.5495], ["Si", 0.3632, 0.8583, 0.8789], ["O", 0.373, 0.9316, 0.9817], ["O", 0.1368, 0.5878, 0.9778], ["O", 0.9475, 0.1587, 0.9771], ["N", 0.0233, 0.3102, 0.468], ["Si", 0.8277, 0.4031, 0.7212], ["O", 0.53, 0.8563, 0.4579], ["O", 0.488, 0.3758, 0.7374], ["O", 0.8626, 0.9693, 0.4552], ["Si", 0.0697, 0.2305, 0.5174], ["Y", 0.5454, 0.3066, 0.6646], ["Si", 0.2264, 0.6908, 0.5853], ["O", 0.1897, 0.0929, 0.8241], ["Si", 0.0905, 0.9559, 0.6658], ["O", 0.1564, 0.5289, 0.8509], ["Y", 0.1074, 0.9336, 0.7695], ["Si", 0.2108, 0.2544, 0.9133], ["O", 0.9753, 0.3246, 0.7262], ["Si", 0.0859, 0.8539, 0.919], ["Si", 0.0428, 0.094, 0.8542]]}, "structure_after_r2scan": {"lattice_angstrom": [[8.708, 4.354, 0.0], [-4.354, 8.708, 0.0], [0.0, 0.0, 30.143]], "sites_fractional": [["Si", 0.0033, 0.9999, 0.4278], ["Si", 0.2963, 0.0963, 0.4305], ["Si", 0.1684, 0.3847, 0.4375], ["Si", 0.5374, 0.5195, 0.4362], ["Si", 0.3977, 0.8003, 0.431], ["Si", 0.7071, 0.8869, 0.4434], ["Si", 0.5963, 0.1966, 0.4331], ["Si", 0.8868, 0.2855, 0.4334], ["Si", 0.8231, 0.6027, 0.4305], ["Si", 0.1061, 0.7005, 0.4312], ["C", 0.2456, 0.2521, 0.3986], ["C", 0.3484, 0.9496, 0.3955], ["C", 0.4555, 0.6489, 0.3978], ["C", 0.5496, 0.3555, 0.4005], ["C", 0.6486, 0.0453, 0.3998], ["C", 0.7557, 0.7513, 0.3986], ["C", 0.8578, 0.4441, 0.3974], ["C", 0.9483, 0.1497, 0.3944], ["C", 0.0534, 0.8468, 0.3952], ["C", 0.1509, 0.542, 0.3994], ["Si", 0.0981, 0.2011, 0.3605], ["Si", 0.2007, 0.8998, 0.36], ["Si", 0.3034, 0.5953, 0.3626], ["Si", 0.3992, 0.3038, 0.3629], ["Si", 0.5024, 0.9991, 0.362], ["Si", 0.6046, 0.7024, 0.3618], ["Si", 0.7017, 0.4003, 0.3619], ["Si", 0.7958, 0.0968, 0.3617], ["Si", 0.9, 0.801, 0.3611], ["Si", 0.0024, 0.4974, 0.3609], ["C", 0.15, 0.05, 0.325], ["C", 0.45, 0.15, 0.325], ["C", 0.35, 0.45, 0.325], ["C", 0.65, 0.55, 0.325], ["C", 0.55, 0.85, 0.325], ["C", 0.85, 0.95, 0.325], ["C", 0.75, 0.25, 0.325], ["C", 0.05, 0.35, 0.325], ["C", 0.95, 0.65, 0.325], ["C", 0.25, 0.75, 0.325], ["Si", 0.0, 0.0, 0.2889], ["Si", 0.3, 0.1, 0.2889], ["Si", 0.2, 0.4, 0.2889], ["Si", 0.5, 0.5, 0.2889], ["Si", 0.4, 0.8, 0.2889], ["Si", 0.7, 0.9, 0.2889], ["Si", 0.6, 0.2, 0.2889], ["Si", 0.9, 0.3, 0.2889], ["Si", 0.8, 0.6, 0.2889], ["Si", 0.1, 0.7, 0.2889], ["C", 0.25, 0.25, 0.2528], ["C", 0.35, 0.95, 0.2528], ["C", 0.45, 0.65, 0.2528], ["C", 0.55, 0.35, 0.2528], ["C", 0.65, 0.05, 0.2528], ["C", 0.75, 0.75, 0.2528], ["C", 0.85, 0.45, 0.2528], ["C", 0.95, 0.15, 0.2528], ["C", 0.05, 0.85, 0.2528], ["C", 0.15, 0.55, 0.2528], ["Si", 0.1, 0.2, 0.2167], ["Si", 0.2, 0.9, 0.2167], ["Si", 0.3, 0.6, 0.2167], ["Si", 0.4, 0.3, 0.2167], ["Si", 0.5, 1.0, 0.2167], ["Si", 0.6, 0.7, 0.2167], ["Si", 0.7, 0.4, 0.2167], ["Si", 0.8, 0.1, 0.2167], ["Si", 0.9, 0.8, 0.2167], ["Si", 1.0, 0.5, 0.2167], ["C", 0.15, 0.05, 0.1806], ["C", 0.45, 0.15, 0.1806], ["C", 0.35, 0.45, 0.1806], ["C", 0.65, 0.55, 0.1806], ["C", 0.55, 0.85, 0.1806], ["C", 0.85, 0.95, 0.1806], ["C", 0.75, 0.25, 0.1806], ["C", 0.05, 0.35, 0.1806], ["C", 0.95, 0.65, 0.1806], ["C", 0.25, 0.75, 0.1806], ["Si", 0.0, 0.0, 0.1444], ["Si", 0.3, 0.1, 0.1444], ["Si", 0.2, 0.4, 0.1444], ["Si", 0.5, 0.5, 0.1444], ["Si", 0.4, 0.8, 0.1444], ["Si", 0.7, 0.9, 0.1444], ["Si", 0.6, 0.2, 0.1444], ["Si", 0.9, 0.3, 0.1444], ["Si", 0.8, 0.6, 0.1444], ["Si", 0.1, 0.7, 0.1444], ["C", 0.25, 0.25, 0.1083], ["C", 0.35, 0.95, 0.1083], ["C", 0.45, 0.65, 0.1083], ["C", 0.55, 0.35, 0.1083], ["C", 0.65, 0.05, 0.1083], ["C", 0.75, 0.75, 0.1083], ["C", 0.85, 0.45, 0.1083], ["C", 0.95, 0.15, 0.1083], ["C", 0.05, 0.85, 0.1083], ["C", 0.15, 0.55, 0.1083], ["Si", 0.1024, 0.2038, 0.0709], ["Si", 0.2005, 0.9033, 0.0728], ["Si", 0.2987, 0.5999, 0.0729], ["Si", 0.3963, 0.2998, 0.0709], ["Si", 0.4993, 0.9988, 0.0722], ["Si", 0.602, 0.6975, 0.0728], ["Si", 0.7001, 0.3994, 0.0725], ["Si", 0.7991, 0.1004, 0.0722], ["Si", 0.8966, 0.8036, 0.0728], ["Si", 0.9982, 0.5035, 0.0721], ["C", 0.1515, 0.0525, 0.0342], ["C", 0.4455, 0.149, 0.0341], ["C", 0.3442, 0.4518, 0.0338], ["C", 0.65, 0.5466, 0.0362], ["C", 0.553, 0.8464, 0.0378], ["C", 0.8479, 0.9511, 0.0351], ["C", 0.7495, 0.2502, 0.036], ["C", 0.0518, 0.3569, 0.0337], ["C", 0.9422, 0.6567, 0.0366], ["C", 0.2488, 0.7516, 0.0382], ["Si", 0.9955, 0.0102, 0.0004], ["Si", 0.3066, 0.0754, 0.9968], ["Si", 0.1872, 0.4376, 0.9966], ["Si", 0.5008, 0.4922, 0.0009], ["Si", 0.4044, 0.7859, 0.004], ["Si", 0.6957, 0.9006, 0.9999], ["Si", 0.5994, 0.198, 0.0012], ["Si", 0.8978, 0.3049, 0.001], ["Si", 0.7965, 0.5999, 0.9996], ["Si", 0.0917, 0.7185, 0.0048], ["N", 0.4946, 0.1669, 0.7946], ["Si", 0.9294, 0.0481, 0.5827], ["O", 0.7605, 0.3286, 0.7652], ["N", 0.4607, 0.6435, 0.9707], ["O", 0.2468, 0.4185, 0.4839], ["O", 0.2093, 0.3793, 0.9465], ["O", 0.8381, 0.8138, 0.7333], ["Si", 0.9295, 0.6366, 0.6021], ["N", 0.4412, 0.1542, 0.463], ["N", 0.044, 0.8595, 0.9711], ["O", 0.8179, 0.6764, 0.5654], ["O", 0.0747, 0.9847, 0.8918], ["O", 0.4345, 0.5597, 0.8487], ["O", 0.5161, 0.0466, 0.7065], ["Si", 0.3663, 0.4643, 0.5174], ["O", 0.9201, 0.4737, 0.6127], ["O", 0.6121, 0.3875, 0.8309], ["Si", 0.3732, 0.1466, 0.8371], ["Si", 0.6031, 0.5446, 0.8509], ["O", 0.8792, 0.1952, 0.605], ["O", 0.69, 0.5505, 0.4574], ["O", 0.0363, 0.9807, 0.6211], ["Si", 0.6038, 0.3082, 0.7844], ["O", 0.5066, 0.4964, 0.656], ["O", 0.6392, 0.5576, 0.9039], ["Si", 0.3504, 0.4103, 0.7396], ["O", 0.3562, 0.9382, 0.7615], ["O", 0.8491, 0.4513, 0.9756], ["O", 0.284, 0.6438, 0.6382], ["O", 0.2714, 0.7902, 0.838], ["O", 0.3113, 0.5637, 0.556], ["O", 0.0941, 0.292, 0.6463], ["O", 0.4772, 0.7697, 0.6829], ["O", 0.9931, 0.0915, 0.5353], ["O", 0.8872, 0.7096, 0.6488], ["Si", 0.5023, 0.0136, 0.7625], ["O", 0.5803, 0.8061, 0.5652], ["O", 0.251, 0.7492, 0.4567], ["O", 0.2672, 0.1342, 0.9468], ["N", 0.3385, 0.2905, 0.8697], ["Si", 0.4629, 0.9155, 0.5763], ["O", 0.0669, 0.3338, 0.559], ["O", 0.6481, 0.0508, 0.9756], ["O", 0.7395, 0.8166, 0.4953], ["Si", 0.4425, 0.9305, 0.6729], ["Si", 0.1136, 0.2473, 0.6971], ["O", 0.0455, 0.735, 0.8], ["Si", 0.4079, 0.6187, 0.6727], ["Si", 0.5888, 0.6891, 0.9334], ["O", 0.3362, 0.5617, 0.7188], ["Si", 0.3154, 0.446, 0.8419], ["O", 0.235, 0.1677, 0.5221], ["O", 0.807, 0.9425, 0.5743], ["O", 0.407, 0.0106, 0.8668], ["O", 0.9039, 0.557, 0.7212], ["Si", 0.9872, 0.3254, 0.6055], ["N", 0.7276, 0.7463, 0.9665], ["O", 0.6297, 0.9353, 0.7821], ["Si", 0.3988, 0.1751, 0.5172], ["O", 0.0715, 0.8134, 0.6977], ["O", 0.9648, 0.6504, 0.4579], ["O", 0.0365, 0.7261, 0.8867], ["O", 0.521, 0.7958, 0.8967], ["O", 0.9691, 0.0273, 0.8147], ["O", 0.5018, 0.9803, 0.6255], ["O", 0.3029, 0.4033, 0.7898], ["O", 0.082, 0.6843, 0.5856], ["O", 0.6924, 0.6485, 0.8228], ["O", 0.149, 0.0428, 0.4538], ["O", 0.2645, 0.8158, 0.9183], ["Si", 0.9196, 0.7158, 0.7012], ["O", 0.0918, 0.0792, 0.7035], ["O", 0.317, 0.8318, 0.5765], ["O", 0.7407, 0.2444, 0.4592], ["O", 0.0798, 0.2313, 0.8824], ["O", 0.775, 0.3446, 0.6815], ["Si", 0.7381, 0.8116, 0.547], ["O", 0.5484, 0.344, 0.9759], ["Si", 0.1309, 0.6884, 0.8434], ["Y", 0.8036, 0.8259, 0.8021], ["O", 0.4672, 0.5405, 0.4848], ["O", 0.2713, 0.292, 0.7106], ["O", 0.4393, 0.3261, 0.5385], ["O", 0.2781, 0.9476, 0.6657], ["O", 0.4641, 0.0523, 0.5467], ["Si", 0.3721, 0.8516, 0.8793], ["O", 0.3709, 0.9308, 0.9798], ["O", 0.1363, 0.5861, 0.9763], ["O", 0.9483, 0.158, 0.9755], ["N", 0.027, 0.308, 0.4681], ["Si", 0.8577, 0.3942, 0.7248], ["O", 0.5332, 0.8531, 0.4567], ["O", 0.5168, 0.3675, 0.7387], ["O", 0.8637, 0.9677, 0.4537], ["Si", 0.0799, 0.2259, 0.517], ["Y", 0.5788, 0.299, 0.6657], ["Si", 0.2487, 0.6819, 0.5871], ["O", 0.2133, 0.1007, 0.8196], ["Si", 0.1133, 0.9498, 0.6673], ["O", 0.1739, 0.5294, 0.8506], ["Y", 0.1445, 0.9213, 0.7713], ["Si", 0.2212, 0.2553, 0.9127], ["O", 0.0056, 0.3166, 0.7304], ["Si", 0.1004, 0.8457, 0.9185], ["Si", 0.0696, 0.0929, 0.8516]]}, "definitions": "The barrier for holes is the channel's valence edge less the insulator's, and that for electrons is the insulator's conduction edge less the channel's. By our own rule, the glass's valence edge passes over one filled level for every 20 anions, which in oxides usually puts it 0.2 to 0.7 eV under the highest, and with nitrogen can put it further. Its conduction edge passes over up to as many empty levels that are spread over fewer than ten atoms.", "run_times": ["r²SCAN and HSE06 on the channel's crystal in our DFT code (8 atoms): 9 s on 16 vCPUs (AMD EPYC).", "melt, quench and vibrations of the glass with PET-MAD, 6 runs (114 atoms): 2,465 to 4,131 s each on 4 vCPUs (AMD EPYC).", "r²SCAN relaxation of the glass in our DFT code, 6 runs (114 atoms): 252 to 622 s each on 16 vCPUs (Intel Xeon).", "levels of the glass in our DFT code, once with HSE06 and twice with dielectric-dependent PBE0, 6 runs (114 atoms): 255 to 846 s each on 16 vCPUs (Intel Xeon).", "melt and quench of the insulator on the channel with PET-MAD, 10 runs (235 atoms): 722 to 1,293 s each on 16 vCPUs (AMD EPYC, Intel Xeon).", "r²SCAN relaxation of the stack in our DFT code, 10 runs (235 atoms): 107 to 227 s each on 16 vCPUs (Intel Xeon)."]}